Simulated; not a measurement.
{"formula": "ZnInAlO4", "space_group": "Cmcm", "property": "electric field gradients and quadrupole couplings", "method": {"name": "r²SCAN", "program": "dft", "known_error": "In our tests on 74 crystals, 83 quadrupole couplings of various elements lay typically 10% from the measured ones, and within 25% four times in five, though small ones can be far off."}, "notes": ["The gradients are for atoms at rest. Vzz is the tensor's principal value of largest size. A coupling is the size of eQVzz/h, for the isotope's tabulated quadrupole moment Q (Stone, IAEA, INDC(NDS)-0833, 2021). A site's number counts its element's sites in the structure's order.", "Spin–orbit coupling is left out, which can move the gradients at and beside In. In our tests it moved some heavy elements' by next to nothing, and Bi's in Bi₂Se₃ by over half.", "The remaining notes are on the crystal's structure and ground state.", "The gap of an oxide of Zn, Cd, In or tetravalent Sn in r²SCAN is often half the real one."], "caution": "Some of these results are doubtful; see the notes after them.", "structure": {"cell": {"a": 5.771, "b": 8.797, "c": 6.348}, "sites": [["Zn", "4c", 0, 0.3353, 0.25], ["In", "4a", 0, 0, 0], ["Al", "4c", 0, 0.6494, 0.25], ["O", "8f", 0, 0.2409, 0.5213], ["O", "8g", 0.2355, 0.5143, 0.25]], "relaxed_in": "r²SCAN", "starting_structure": "a calculated one from the Alexandria database"}, "values": {"sites": {"Zn": {"Vzz_1e21_V_per_m2": -7.81, "asymmetry": 0.82, "isotope": "67Zn", "quadrupole_coupling_size_MHz": 23.0, "highest_NQR_line_MHz": 6.27}, "In": {"Vzz_1e21_V_per_m2": -7.62, "asymmetry": 0.15, "isotope": "115In", "quadrupole_coupling_size_MHz": 142, "highest_NQR_line_MHz": 23.7}, "Al": {"Vzz_1e21_V_per_m2": 1.53, "asymmetry": 0.73, "Vzz_axis": "along a", "isotope": "27Al", "quadrupole_coupling_size_MHz": 5.43, "highest_NQR_line_MHz": 1.5}, "O1": {"Vzz_1e21_V_per_m2": -7.99, "asymmetry": 0.25, "isotope": "17O", "quadrupole_coupling_size_MHz": 4.95, "highest_NQR_line_MHz": 1.47}, "O2": {"Vzz_1e21_V_per_m2": 2.71, "asymmetry": 0.26, "isotope": "17O", "quadrupole_coupling_size_MHz": 1.68, "highest_NQR_line_MHz": 0.497}}}, "ground_state": {"method": "r²SCAN", "program": "dft", "energy_above_hull_meV_per_atom": 92, "magnetic_order": "none"}, "notes_on_the_results": {"notes": ["By Löwdin's projections, Al's p orbital along the axis of Vzz holds 0.43 electrons, and the two across it 0.42 each on average. These counts move charge from anions to cations, so they compare only between sites with like neighbours, and to about 0.03 electron. In our tests an imbalance of under 0.2 electron followed the gradient poorly.", "Where the asymmetry is near 1, Vzz's sign and axis say little."]}, "run_times": {"this_property": ["r²SCAN single point with electric field gradients (14 atoms, 240 k-points): 8 s on 4 vCPUs (AMD EPYC).", "r²SCAN single point (14 atoms, 240 k-points): 12 s on 4 vCPUs (AMD EPYC).", "Together these used 80 vCPU-seconds."]}}